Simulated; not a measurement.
{"formula": "PbInI2Cl", "space_group": "Cmcm", "property": "refractive index and optical absorption", "method": {"name": "r²SCAN+rVV10 by independent particles, moved to HSE06's gap, without excitons, local fields, phonons or spin–orbit coupling", "program": "dft", "known_error": "In our tests on 54 crystals with direct gaps over 1.2 eV, it missed the refractive index measured below the gap by 3% on average, while Abbe numbers were about a quarter too high, and absorption near the edge was often only half the measured."}, "notes": ["If p, d or f levels of Pb and I form a band edge, spin–orbit coupling mixes them, which can brighten a weak or forbidden transition, though not one that parity forbids, and can shrink the spread between polarisations.", "The onsets share the error of HSE06's gap. In our tests on 56 compounds of Tl, Pb or Bi, HSE06 without spin–orbit coupling missed the measured gap by 0.5 eV on average, and was usually too wide.", "If this is a halide perovskite, its gap with the coupling is far too narrow: in our tests by 0.5 eV with germanium, and in static cubic cells by 1.1 to 2.1 with tin and 1.5 with lead.", "Coordinates of k are in the reciprocal axes of the conventional cell.", "The remaining notes are on the crystal's structure and ground state.", "Without spin–orbit coupling, the gap in r²SCAN+rVV10 of a halide of Tl or Pb is typically about 10% too narrow.", "With spin–orbit coupling a gap in r²SCAN+rVV10 is usually too narrow, so it needn't be nearer the real one than the gap without."], "caution": "Some of these results are doubtful; see the notes after them.", "values": {"refractive_index_at_long_wavelengths": 2.47, "electronic_permittivity": 6.11, "refractive_index_at_589_nm": 2.7, "refractive_index_at_589_nm_by_polarisation": {"along a": 2.82, "along b": 2.73, "along c": 2.54}, "birefringence_at_long_wavelengths": 0.199, "birefringence_at_589_nm": 0.28, "abbe_number": 7.8, "onset_of_direct_absorption_at_1_per_μm_eV": 2.91, "onset_above_band_gap_eV": 0.17, "onset_of_direct_absorption_at_10_per_μm_eV": 3.32, "direct_absorption_at_589_nm_per_μm": 0, "efficiency_of_an_ideal_solar_cell_0.5_μm_thick_by_direct_absorption_percent": 5.6}, "structure": {"cell": {"a": 4.586, "b": 14.895, "c": 10.758}, "sites": [["Pb", "4a", 0, 0, 0], ["In", "4c", 0, 0.2804, 0.25], ["I", "8f", 0, 0.3557, 0.5611], ["Cl", "4c", 0, 0.9242, 0.25]], "relaxed_in": "r²SCAN+rVV10", "starting_structure": "a calculated one from the Alexandria database"}, "ground_state": {"method": "r²SCAN+rVV10", "program": "dft", "energy_above_hull_meV_per_atom": 35, "magnetic_order": "none"}, "notes_on_the_results": {"notes": ["Every transition is moved up by 0.36 eV, which makes the least direct gap 2.81 eV, as in HSE06. The band gap in HSE06 is 2.74 eV, and without phonons nothing is absorbed between the two.", "The transition across r²SCAN+rVV10's least direct gap, at a point near k = (0, 1, 0.26), is weak: its Kane energy 2|p|²/m is 0.55 eV, as a mean over polarisations (0.00 along a, 0.00 along b and 1.7 along c). The first transition at that point whose mean Kane energy is 1 eV or more lies 0.11 eV higher.", "Some polarisation reaches 1 per μm at 2.85 eV, and at 2.99 eV all of them do, a spread of 0.14 eV. By axis, it is first reached at 2.99 eV along a, 2.91 eV along b and 2.85 eV along c.", "Up to 10 eV, the mean ε₂, smoothed by 0.1 eV, has a peak of 13 at 4.3 eV.", "Sunlight (AM1.5G) offers 3.6 mA/cm² above the band gap of 2.74 eV, of which a film 500 nm thick on a mirror, with no reflection at its front, absorbs 2.5 by direct transitions. With only the radiative loss of a perfect absorber with that gap, a film's efficiency would be 5.6%.", "Spin–orbit coupling, which is left out, narrows the least direct gap by 0.75 eV, and may move the onsets by as much. The absorption at 589 nm could then be much stronger. The Abbe number would be lower, with the edge so near to blue light. A solar cell's efficiency could be far from this one."]}, "run_times": {"this_property": ["HSE06 single point with band energies (10 atoms, 45 k-points, bands at 11 k-points): 60 s on 16 vCPUs (Intel Xeon).", "r²SCAN+rVV10 single point with independent-particle optics (10 atoms, 48 k-points, 131 bands, k·p interpolation between the k-points): 90 s on 4 vCPUs (Intel Xeon).", "r²SCAN+rVV10 single point with independent-particle optics (10 atoms, 48 k-points, 1 k-point for the optics, 22 empty bands): 47 s on 4 vCPUs (Intel Xeon).", "Together these used 25 vCPU-minutes."]}}